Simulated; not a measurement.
{"material": "Ir on c-BN(001)", "family": "contacts to nitride semiconductors", "design": {"semiconductor": "c-BN", "face": "(001)", "contact": "Ir"}, "name": "Ir on c-BN(001)", "semiconductor": "c-BN", "semiconductor_face": "(001)", "contact": "Ir", "contact_structure": "fcc", "contact_space_group": "Fm-3m", "spin": "none, so any magnetic order is left out", "terminating_element": null, "segregated_element": null, "method": "Periodic cells of alternating semiconductor and contact, each with two interfaces and its own orientation of the contact, which takes the strain. The learned potential PET-MAD chose each cell's endings and arrangement. Our DFT code then relaxed all but the semiconductor's middle in r²SCAN (PAW, 480 eV). A barrier joins r²SCAN's Fermi level to the bulk's HSE06 band edges through the electrostatic potential in that middle, with spin–orbit coupling in the valence edge. It and the interface energy are means of the cell's two interfaces. The interface energy is against the bulk semiconductor and the strained contact, whose strain energy is the learned potential's, at the chemical potentials given, which are in the middle of any range that is left free, and against the pure element for any added atoms. That with no reservoir has each cell at the potentials that favour it least, of those that the two crystals allow. A relaxation has settled once its forces are under 0.12 eV/Å and the next step promises under 0.03 eV, or once they are under 0.35 eV/Å and two steps have gained under 0.03 eV.", "check_against_measurements": {"summary": "This method failed its comparison with measurements on such contacts. Against published electron barriers of 13 contacts on GaN and AlN, it was 1.16 eV off (root mean square), though studies of n-type and p-type layers differ by more than that among themselves. Within one study, the difference between two contacts was 1.00 eV off, which is worse than the 0.42 eV of predicting none. AlGaN₂, BN, most compounds and interface energies are unchecked. That comparison came before the search was made to favour stoichiometric faces, and a rerun of most of its cases was still worse than predicting none. The calculated gaps of GaN and AlN are 3.15 and 5.61 eV, against a measured 3.43 (Liu et al., MRS Proceedings) and 6.02 (Physical Review B 82, 075208, 2010). So these values are this method's, and aren't known to be a real contact's.", "properties": {}}, "notes": ["every interface is clean and at 0 K; the search lets the outer 3 to 4 Å of each crystal mix, which for a reactive metal can take up most or all of the contact, as that may be only 11 Å thick", "the search is short and can miss the lowest arrangement, and the barriers have no image lowering or band bending", "the k-mesh is shifted to leave out the zone's centre, so states at a band's very edge aren't sampled; a negative barrier means that the Fermi level lies in the band, and its size is rough", "VASP supplied the band edges' small steps from the k-mesh to the true extrema, and the spin–orbit shift", "in choosing the cells, any more or less N than a stoichiometric face has was priced at whichever end of the semiconductor's range of chemical potentials favours it least"], "caution": "Some of these results are doubtful; see the notes after them.", "electron_barrier_eV": 3.47, "hole_barrier_eV": 2.31, "hse06_band_gap_eV": 5.78, "interface_energy_J_per_m2": 4.41, "interface_energy_with_no_reservoir_J_per_m2": 4.69, "values_are": "means over the cells", "cells_without_a_result": 0, "barrier_standard_error_eV": 0.16, "barrier_standard_error_is": "from the 0.27 eV by which such a contact's cells usually scatter", "chemical_potentials_against_the_elements_eV": {"B": -1.32, "N": -1.32, "Ir": 0.0}, "cells": [{"contact_face": "(110)", "contact_strains_percent": [-0.3, -6.0], "area_angstrom2": 39.2, "formula": "B57Ir34N56", "electron_barrier_eV": 3.46, "hole_barrier_eV": 2.33, "interface_energy_J_per_m2": 3.96, "rough_electron_barriers_at_the_semiconductors_upper_and_lower_faces_from_the_field_in_its_middle_eV": [3.39, 3.52], "k_mesh": [6, 4, 1], "largest_force_eV_per_angstrom": 0.28, "relaxation_settled": true, "thickest_mixed_layer_angstrom": 0.0, "contact_atoms": 34, "contact_atoms_over_3.6_angstrom_from_the_semiconductors": 20, "structure_from_the_learned_potential": {"lattice_angstrom": [[5.11, 0.0, 0.0], [0.0, 7.665, 0.0], [-1.275, -0.891, 29.632]], "species": ["Ir", "Ir", "Ir", "Ir", "Ir", "Ir", "Ir", "Ir", "Ir", "Ir", "Ir", "Ir", "N", "N", "B", "B", "B", "B", "B", "B", "N", "N", "N", "N", "N", "N", "B", "B", "B", "B", "B", "B", "N", "N", "N", "N", "N", "N", "B", "B", "B", "B", "B", "B", "N", "N", "N", "N", "N", "N", "B", "B", "B", "B", "B", "B", "N", "N", "N", "N", "N", "N", "B", "B", "B", "B", "B", "B", "N", "N", "N", "N", "N", "N", "B", "B", "B", "B", "B", "B", "N", "N", "N", "N", "N", "N", "B", "B", "B", "B", "B", "B", "N", "N", "N", "N", "N", "N", "B", "B", "B", "B", "B", "B", "N", "N", "N", "N", "N", "N", "B", "B", "B", "B", "B", "B", "N", "N", "N", "N", "N", "N", "B", "B", "B", "Ir", "Ir", "Ir", "Ir", "Ir", "Ir", "Ir", "Ir", "Ir", "Ir", "Ir", "Ir", "Ir", "Ir", "Ir", "Ir", "Ir", "Ir", "Ir", "Ir", "Ir", "Ir"], "cartesian_positions_angstrom": [[3.834, 0.612, -11.762], [1.279, 0.612, -11.763], [1.279, 4.502, -11.778], [3.834, 4.502, -11.78], [0.002, 2.559, -10.505], [2.557, 2.559, -10.502], [2.557, 6.39, -10.286], [0.002, 6.39, -10.274], [1.278, 4.466, -8.949], [3.832, 4.467, -8.955], [3.833, 0.65, -8.939], [1.279, 0.648, -8.946], [1.279, 2.555, -7.935], [3.831, 2.565, -7.926], [-0.012, 5.019, -7.266], [5.119, 0.088, -7.26], [2.562, 5.016, -7.262], [2.55, 0.089, -7.254], [0.003, 2.557, -7.123], [2.553, 2.555, -7.12], [5.108, 6.385, -6.45], [2.561, 6.383, -6.448], [-0.002, 3.844, -6.255], [-0.002, 1.268, -6.251], [2.559, 1.269, -6.249], [2.56, 3.842, -6.253], [1.282, 6.382, -5.473], [3.836, 6.388, -5.468], [3.834, 3.843, -5.371], [3.833, 1.267, -5.368], [1.282, 1.27, -5.373], [1.282, 3.845, -5.372], [3.834, 7.643, -4.518], [1.28, 7.642, -4.523], [3.833, 5.133, -4.516], [1.281, 5.133, -4.516], [3.832, 2.554, -4.486], [1.281, 2.555, -4.486], [2.558, -0.009, -3.615], [2.558, 2.556, -3.596], [2.555, 5.119, -3.614], [5.112, -0.012, -3.614], [5.113, 2.556, -3.598], [5.115, 5.121, -3.615], [2.555, 1.278, -2.71], [2.555, 3.832, -2.71], [2.555, 6.387, -2.71], [5.11, 1.278, -2.71], [5.11, 3.832, -2.71], [5.11, 6.387, -2.71], [3.832, 6.387, -1.807], [3.832, 1.278, -1.807], [3.832, 3.832, -1.807], [1.278, 6.387, -1.807], [1.278, 1.278, -1.807], [1.278, 3.832, -1.807], [3.832, 7.665, -0.903], [3.832, 2.555, -0.903], [3.832, 5.11, -0.903], [1.278, 7.665, -0.903], [1.278, 2.555, -0.903], [1.278, 5.11, -0.903], [0.0, 5.11, 0.0], [0.0, 0.0, 0.0], [0.0, 2.555, 0.0], [2.555, 5.11, 0.0], [2.555, 0.0, 0.0], [2.555, 2.555, 0.0], [0.0, 6.387, 0.903], [0.0, 1.278, 0.903], [0.0, 3.832, 0.903], [2.555, 6.387, 0.903], [2.555, 1.278, 0.903], [2.555, 3.832, 0.903], [1.278, 3.832, 1.807], [1.278, 6.387, 1.807], [1.278, 1.278, 1.807], [3.832, 3.832, 1.807], [3.832, 6.387, 1.807], [3.832, 1.278, 1.807], [1.278, 5.11, 2.71], [1.278, 7.665, 2.71], [1.278, 2.555, 2.71], [3.832, 5.11, 2.71], [3.832, 7.665, 2.71], [3.832, 2.555, 2.71], [2.556, 2.558, 3.608], [2.556, 5.111, 3.605], [2.558, 0.003, 3.604], [0.001, 2.56, 3.607], [0.001, 5.118, 3.606], [-0.001, 0.0, 3.602], [5.109, 1.276, 4.508], [2.558, 1.278, 4.512], [0.003, 6.392, 4.514], [2.55, 3.839, 4.514], [2.553, 6.388, 4.506], [5.112, 3.842, 4.508], [1.279, 1.274, 5.4], [1.274, 3.839, 5.408], [3.831, 6.385, 5.406], [3.835, 1.278, 5.407], [1.282, 6.386, 5.411], [3.835, 3.839, 5.412], [1.279, 2.553, 6.286], [3.836, 7.662, 6.296], [1.281, 7.66, 6.312], [3.831, 2.559, 6.309], [3.836, 5.116, 6.323], [1.279, 5.116, 6.322], [2.572, 7.649, 7.192], [5.1, 7.65, 7.195], [2.532, 2.561, 7.192], [0.024, 2.563, 7.188], [0.015, 5.11, 7.237], [2.546, 5.111, 7.239], [5.113, 1.271, 8.083], [2.555, 1.266, 8.085], [2.533, 3.822, 8.076], [0.023, 3.822, 8.074], [2.6, 6.41, 8.131], [5.071, 6.405, 8.132], [3.834, 1.462, 8.887], [3.834, 6.27, 8.903], [1.278, 1.082, 8.936], [3.833, 3.629, 9.594], [1.278, 3.865, 9.681], [1.279, 6.636, 9.793], [3.838, 5.858, 10.873], [3.836, 1.408, 10.92], [1.282, 1.558, 10.959], [5.112, 3.617, 12.116], [2.564, 3.612, 12.118], [0.04, 7.405, 12.402], [2.525, 7.406, 12.404], [3.837, 5.458, 13.714], [3.837, 1.699, 13.728], [1.282, 5.393, 13.643], [1.282, 1.739, 13.726], [2.564, 3.571, 15.097], [2.557, 7.421, 15.064], [5.109, 3.571, 15.097], [5.117, 7.421, 15.063], [1.282, 1.651, 16.471], [1.281, 5.515, 16.459], [3.837, 1.654, 16.479], [3.836, 5.512, 16.482]]}, "structure_relaxed_in_r2scan": {"lattice_angstrom": [[5.11, 0.0, 0.0], [0.0, 7.665, 0.0], [-1.271, -0.858, 29.658]], "species": ["Ir", "Ir", "Ir", "Ir", "Ir", "Ir", "Ir", "Ir", "Ir", "Ir", "Ir", "Ir", "N", "N", "B", "B", "B", "B", "B", "B", "N", "N", "N", "N", "N", "N", "B", "B", "B", "B", "B", "B", "N", "N", "N", "N", "N", "N", "B", "B", "B", "B", "B", "B", "N", "N", "N", "N", "N", "N", "B", "B", "B", "B", "B", "B", "N", "N", "N", "N", "N", "N", "B", "B", "B", "B", "B", "B", "N", "N", "N", "N", "N", "N", "B", "B", "B", "B", "B", "B", "N", "N", "N", "N", "N", "N", "B", "B", "B", "B", "B", "B", "N", "N", "N", "N", "N", "N", "B", "B", "B", "B", "B", "B", "N", "N", "N", "N", "N", "N", "B", "B", "B", "B", "B", "B", "N", "N", "N", "N", "N", "N", "B", "B", "B", "Ir", "Ir", "Ir", "Ir", "Ir", "Ir", "Ir", "Ir", "Ir", "Ir", "Ir", "Ir", "Ir", "Ir", "Ir", "Ir", "Ir", "Ir", "Ir", "Ir", "Ir", "Ir"], "cartesian_positions_angstrom": [[3.834, 0.623, -11.78], [1.274, 0.622, -11.779], [1.275, 4.489, -11.802], [3.833, 4.49, -11.801], [-0.001, 2.562, -10.512], [2.554, 2.558, -10.512], [2.554, 6.384, -10.314], [-0.001, 6.382, -10.271], [1.278, 4.436, -8.983], [3.833, 4.434, -8.98], [3.829, 0.673, -8.982], [1.277, 0.676, -8.978], [1.276, 2.56, -7.949], [3.836, 2.551, -7.953], [0.008, 5.026, -7.264], [5.104, 0.096, -7.267], [2.551, 5.028, -7.266], [2.558, 0.093, -7.267], [-0.0, 2.56, -7.127], [2.557, 2.559, -7.13], [5.114, 6.394, -6.456], [2.552, 6.394, -6.455], [-0.001, 3.852, -6.261], [-0.0, 1.268, -6.261], [2.557, 1.267, -6.262], [2.556, 3.853, -6.263], [1.278, 6.395, -5.482], [3.833, 6.389, -5.488], [3.832, 3.849, -5.381], [3.833, 1.266, -5.382], [1.278, 1.27, -5.383], [1.278, 3.842, -5.385], [3.833, 7.643, -4.525], [1.275, 7.651, -4.525], [3.832, 5.137, -4.524], [1.275, 5.131, -4.53], [3.833, 2.557, -4.499], [1.277, 2.556, -4.494], [2.552, -0.014, -3.615], [2.556, 2.556, -3.602], [2.554, 5.124, -3.615], [5.112, -0.012, -3.613], [5.109, 2.556, -3.601], [5.109, 5.122, -3.613], [2.555, 1.278, -2.71], [2.555, 3.832, -2.71], [2.555, 6.387, -2.71], [5.11, 1.278, -2.71], [5.11, 3.832, -2.71], [5.11, 6.387, -2.71], [3.832, 6.387, -1.807], [3.832, 1.278, -1.807], [3.832, 3.832, -1.807], [1.278, 6.387, -1.807], [1.278, 1.278, -1.807], [1.278, 3.832, -1.807], [3.832, 7.665, -0.903], [3.832, 2.555, -0.903], [3.832, 5.11, -0.903], [1.278, 7.665, -0.903], [1.278, 2.555, -0.903], [1.278, 5.11, -0.903], [0.0, 5.11, 0.0], [0.0, 0.0, 0.0], [0.0, 2.555, 0.0], [2.555, 5.11, 0.0], [2.555, 0.0, 0.0], [2.555, 2.555, 0.0], [0.0, 6.387, 0.903], [0.0, 1.278, 0.903], [0.0, 3.832, 0.903], [2.555, 6.387, 0.903], [2.555, 1.278, 0.903], [2.555, 3.832, 0.903], [1.278, 3.832, 1.807], [1.278, 6.387, 1.807], [1.278, 1.278, 1.807], [3.832, 3.832, 1.807], [3.832, 6.387, 1.807], [3.832, 1.278, 1.807], [1.278, 5.11, 2.71], [1.278, 7.665, 2.71], [1.278, 2.555, 2.71], [3.832, 5.11, 2.71], [3.832, 7.665, 2.71], [3.832, 2.555, 2.71], [2.554, 2.56, 3.607], [2.557, 5.114, 3.609], [2.554, 0.001, 3.609], [0.002, 2.557, 3.606], [-0.002, 5.112, 3.609], [0.001, -0.005, 3.608], [5.109, 1.276, 4.51], [2.554, 1.28, 4.512], [0.002, 6.384, 4.518], [2.556, 3.839, 4.515], [2.555, 6.388, 4.516], [5.114, 3.836, 4.515], [1.276, 1.268, 5.416], [1.281, 3.834, 5.414], [3.833, 6.386, 5.419], [3.832, 1.277, 5.412], [1.279, 6.383, 5.423], [3.835, 3.838, 5.424], [1.278, 2.552, 6.303], [3.83, 7.666, 6.309], [1.277, 7.652, 6.329], [3.832, 2.552, 6.318], [3.833, 5.116, 6.33], [1.276, 5.11, 6.332], [2.566, 7.653, 7.221], [5.096, 7.654, 7.217], [2.538, 2.559, 7.207], [0.017, 2.555, 7.206], [0.009, 5.107, 7.25], [2.546, 5.109, 7.248], [5.111, 1.268, 8.111], [2.559, 1.272, 8.112], [2.542, 3.821, 8.085], [0.018, 3.816, 8.084], [2.6, 6.4, 8.146], [5.068, 6.402, 8.143], [3.836, 1.463, 8.93], [3.835, 6.232, 8.916], [1.28, 1.117, 8.971], [3.835, 3.675, 9.614], [1.28, 3.835, 9.653], [1.279, 6.599, 9.794], [3.837, 5.895, 10.908], [3.837, 1.469, 10.957], [1.282, 1.569, 10.996], [5.108, 3.662, 12.09], [2.566, 3.662, 12.089], [0.042, 7.438, 12.396], [2.523, 7.438, 12.398], [3.838, 5.465, 13.728], [3.838, 1.754, 13.744], [1.282, 5.443, 13.741], [1.283, 1.767, 13.752], [2.561, 3.604, 15.128], [2.558, 7.444, 15.062], [5.114, 3.605, 15.128], [5.117, 7.444, 15.062], [1.283, 1.673, 16.492], [1.283, 5.548, 16.494], [3.838, 1.673, 16.5], [3.838, 5.549, 16.48]]}}, {"contact_face": "(311)", "contact_strains_percent": [-0.8, -6.0], "area_angstrom2": 45.7, "formula": "B64Ir43N63", "electron_barrier_eV": 3.47, "hole_barrier_eV": 2.32, "interface_energy_J_per_m2": 4.33, "rough_electron_barriers_at_the_semiconductors_upper_and_lower_faces_from_the_field_in_its_middle_eV": [3.28, 3.65], "k_mesh": [6, 4, 1], "largest_force_eV_per_angstrom": 0.343, "relaxation_settled": true, "thickest_mixed_layer_angstrom": 0.0, "contact_atoms": 43, "contact_atoms_over_3.6_angstrom_from_the_semiconductors": 27, "structure_from_the_learned_potential": {"lattice_angstrom": [[2.555, 5.11, 0.0], [-7.665, 2.555, 0.0], [0.956, -2.705, 29.94]], "species": ["Ir", "Ir", "Ir", "Ir", "Ir", "Ir", "Ir", "Ir", "Ir", "Ir", "Ir", "B", "B", "B", "B", "N", "N", "N", "N", "N", "N", "N", "B", "B", "B", "B", "B", "B", "B", "N", "N", "N", "N", "N", "N", "N", "B", "B", "B", "B", "B", "B", "B", "N", "N", "N", "N", "N", "N", "N", "B", "B", "B", "B", "B", "B", "B", "N", "N", "N", "N", "N", "N", "N", "B", "B", "B", "B", "B", "B", "B", "N", "N", "N", "N", "N", "N", "N", "B", "B", "B", "B", "B", "B", "B", "N", "N", "N", "N", "N", "N", "N", "B", "B", "B", "B", "B", "B", "B", "N", "N", "N", "N", "N", "N", "N", "B", "B", "B", "B", "B", "B", "B", "N", "N", "N", "N", "N", "N", "N", "B", "B", "B", "B", "B", "B", "B", "N", "N", "N", "N", "N", "N", "N", "B", "B", "B", "B", "Ir", "Ir", "Ir", "Ir", "Ir", "Ir", "Ir", "Ir", "Ir", "Ir", "Ir", "Ir", "Ir", "Ir", "Ir", "Ir", "Ir", "Ir", "Ir", "Ir", "Ir", "Ir", "Ir", "Ir", "Ir", "Ir", "Ir", "Ir", "Ir", "Ir", "Ir", "Ir"], "cartesian_positions_angstrom": [[-1.749, 6.406, -10.425], [-1.714, 1.915, -10.319], [-4.249, 5.686, -10.291], [0.888, 2.552, -10.269], [-1.059, 4.182, -9.294], [-6.227, 2.756, -8.859], [1.39, 4.92, -8.864], [-3.609, 3.136, -8.837], [-2.728, 5.387, -7.947], [-0.281, 2.247, -7.934], [-5.304, 5.078, -7.923], [0.085, 5.067, -7.224], [-2.44, 2.57, -7.178], [-5.08, 7.635, -7.138], [-5.065, 2.631, -7.129], [-2.563, 1.258, -6.369], [-0.016, 3.859, -6.347], [-2.544, 3.824, -6.328], [-5.107, 6.403, -6.304], [-2.542, 6.506, -6.275], [-5.112, 3.831, -6.265], [-0.005, 1.174, -6.239], [-1.276, 3.855, -5.454], [1.269, 3.804, -5.434], [-3.813, 3.87, -5.431], [-3.825, 1.283, -5.415], [-3.832, 6.391, -5.4], [-6.389, 3.832, -5.384], [-1.271, 1.246, -5.395], [-1.278, 2.553, -4.535], [-1.277, 5.117, -4.522], [-3.825, 2.568, -4.518], [-3.824, 5.116, -4.512], [1.277, 2.556, -4.506], [1.264, 5.093, -4.504], [-6.393, 2.551, -4.485], [2.55, 5.107, -3.599], [-0.002, 2.55, -3.614], [-5.108, 2.558, -3.606], [-5.103, 5.111, -3.608], [-0.002, 5.11, -3.61], [-2.551, 2.557, -3.617], [-2.551, 5.114, -3.615], [0.0, 1.278, -2.71], [0.0, 3.832, -2.71], [-5.11, 3.832, -2.71], [-5.11, 6.387, -2.71], [-2.555, 1.278, -2.71], [-2.555, 3.832, -2.71], [-2.555, 6.387, -2.71], [-3.832, 6.387, -1.807], [-6.387, 3.832, -1.807], [-1.278, 6.387, -1.807], [-3.832, 3.832, -1.807], [1.278, 3.832, -1.807], [-1.278, 1.278, -1.807], [-1.278, 3.832, -1.807], [-6.387, 2.555, -0.903], [-6.387, 5.11, -0.903], [-3.832, 2.555, -0.903], [-3.832, 5.11, -0.903], [1.278, 5.11, -0.903], [-1.278, 2.555, -0.903], [-1.278, 5.11, -0.903], [-2.555, 5.11, 0.0], [-5.11, 2.555, 0.0], [0.0, 5.11, 0.0], [-2.555, 2.555, 0.0], [-5.11, 5.11, 0.0], [0.0, 0.0, 0.0], [0.0, 2.555, 0.0], [-2.555, 6.387, 0.903], [-5.11, 3.832, 0.903], [-2.555, 1.278, 0.903], [-2.555, 3.832, 0.903], [-5.11, 6.387, 0.903], [0.0, 1.278, 0.903], [0.0, 3.832, 0.903], [-1.278, 3.832, 1.807], [-1.278, 6.387, 1.807], [1.278, 3.832, 1.807], [-1.278, 1.278, 1.807], [-3.832, 3.832, 1.807], [-3.832, 6.387, 1.807], [-6.387, 3.832, 1.807], [-1.278, 5.11, 2.71], [-3.832, 2.555, 2.71], [1.278, 5.11, 2.71], [-1.278, 2.555, 2.71], [-3.832, 5.11, 2.71], [-6.387, 2.555, 2.71], [-6.387, 5.11, 2.71], [0.002, 2.553, 3.601], [-0.001, 5.112, 3.599], [-5.109, 5.111, 3.599], [0.003, -0.003, 3.6], [-2.553, 2.555, 3.603], [-2.553, 5.106, 3.595], [-5.112, 2.556, 3.601], [-5.111, 3.835, 4.508], [0.002, 1.274, 4.512], [-2.564, 6.383, 4.51], [-2.559, 3.834, 4.511], [-5.115, 6.385, 4.516], [-2.56, 1.277, 4.512], [0.002, 3.831, 4.512], [-1.277, 3.818, 5.394], [-3.839, 1.282, 5.396], [-6.384, 3.832, 5.408], [-1.277, 1.275, 5.402], [-3.84, 6.389, 5.409], [-3.837, 3.837, 5.402], [1.277, 3.824, 5.408], [-1.28, 5.099, 6.285], [1.283, 5.105, 6.309], [-6.386, 2.567, 6.311], [-3.84, 5.107, 6.317], [-1.276, 2.542, 6.314], [-3.844, 2.569, 6.303], [-6.39, 5.098, 6.32], [0.003, 5.106, 7.164], [-2.56, 5.102, 7.172], [-2.564, 2.552, 7.204], [-5.109, 2.589, 7.22], [-7.651, 2.566, 7.23], [-5.126, 5.111, 7.237], [-0.003, 2.511, 7.238], [-2.581, 6.424, 8.075], [-2.642, 1.265, 8.071], [-2.488, 3.827, 8.079], [0.045, 3.795, 8.1], [-5.101, 6.397, 8.119], [-5.114, 3.858, 8.132], [-0.031, 1.243, 8.148], [-1.329, 6.255, 8.834], [-1.234, 3.934, 8.836], [1.31, 3.972, 8.982], [-3.812, 6.3, 8.988], [-3.831, 4.208, 9.698], [-1.392, 0.914, 9.71], [-6.418, 3.749, 9.752], [-1.35, 5.072, 10.445], [1.744, 3.556, 11.007], [-3.337, 6.616, 11.105], [-3.17, 2.209, 11.312], [-0.672, 2.795, 11.435], [-5.09, 3.825, 12.165], [0.074, 0.494, 12.39], [-2.548, 4.387, 12.603], [0.095, 5.033, 12.556], [-1.797, 2.134, 13.745], [-4.365, 1.583, 13.63], [0.79, 2.745, 13.66], [-4.332, 5.923, 13.678], [-3.63, 3.714, 14.953], [-6.177, 3.077, 14.811], [-1.071, 4.398, 14.854], [1.503, 4.983, 14.862], [-5.466, 5.294, 16.027], [-0.358, 2.114, 16.009], [-2.909, 5.969, 16.029], [-2.914, 1.478, 16.068], [0.36, 4.331, 17.222], [-2.211, 3.718, 17.231], [-4.741, 7.51, 17.254], [-4.764, 3.081, 17.29], [-1.514, 5.94, 18.39], [-4.032, 5.272, 18.494], [-1.511, 1.454, 18.384], [1.076, 2.104, 18.408]]}, "structure_relaxed_in_r2scan": {"lattice_angstrom": [[2.555, 5.11, 0.0], [-7.665, 2.555, 0.0], [0.926, -2.68, 29.928]], "species": ["Ir", "Ir", "Ir", "Ir", "Ir", "Ir", "Ir", "Ir", "Ir", "Ir", "Ir", "B", "B", "B", "B", "N", "N", "N", "N", "N", "N", "N", "B", "B", "B", "B", "B", "B", "B", "N", "N", "N", "N", "N", "N", "N", "B", "B", "B", "B", "B", "B", "B", "N", "N", "N", "N", "N", "N", "N", "B", "B", "B", "B", "B", "B", "B", "N", "N", "N", "N", "N", "N", "N", "B", "B", "B", "B", "B", "B", "B", "N", "N", "N", "N", "N", "N", "N", "B", "B", "B", "B", "B", "B", "B", "N", "N", "N", "N", "N", "N", "N", "B", "B", "B", "B", "B", "B", "B", "N", "N", "N", "N", "N", "N", "N", "B", "B", "B", "B", "B", "B", "B", "N", "N", "N", "N", "N", "N", "N", "B", "B", "B", "B", "B", "B", "B", "N", "N", "N", "N", "N", "N", "N", "B", "B", "B", "B", "Ir", "Ir", "Ir", "Ir", "Ir", "Ir", "Ir", "Ir", "Ir", "Ir", "Ir", "Ir", "Ir", "Ir", "Ir", "Ir", "Ir", "Ir", "Ir", "Ir", "Ir", "Ir", "Ir", "Ir", "Ir", "Ir", "Ir", "Ir", "Ir", "Ir", "Ir", "Ir"], "cartesian_positions_angstrom": [[-1.715, 6.407, -10.393], [-1.687, 1.9, -10.29], [-4.207, 5.64, -10.26], [0.911, 2.568, -10.259], [-0.99, 4.187, -9.306], [-6.128, 2.747, -8.933], [1.453, 4.924, -8.866], [-3.541, 3.162, -8.852], [-2.709, 5.403, -7.96], [-0.269, 2.25, -7.922], [-5.289, 5.095, -7.903], [0.066, 5.064, -7.248], [-2.442, 2.571, -7.177], [-5.095, 7.644, -7.126], [-5.056, 2.634, -7.13], [-2.567, 1.249, -6.371], [-0.022, 3.857, -6.364], [-2.533, 3.816, -6.326], [-5.096, 6.422, -6.299], [-2.533, 6.504, -6.285], [-5.111, 3.823, -6.268], [-0.016, 1.174, -6.232], [-1.278, 3.853, -5.45], [1.257, 3.808, -5.448], [-3.804, 3.858, -5.435], [-3.819, 1.28, -5.424], [-3.824, 6.395, -5.412], [-6.391, 3.838, -5.398], [-1.287, 1.247, -5.4], [-1.278, 2.55, -4.528], [-1.277, 5.12, -4.519], [-3.823, 2.562, -4.515], [-3.822, 5.117, -4.524], [1.278, 2.557, -4.52], [1.26, 5.089, -4.508], [-6.392, 2.556, -4.492], [2.549, 5.106, -3.606], [-0.001, 2.556, -3.62], [-5.107, 2.554, -3.611], [-5.105, 5.114, -3.618], [-0.005, 5.105, -3.613], [-2.552, 2.558, -3.621], [-2.554, 5.112, -3.619], [0.0, 1.278, -2.71], [0.0, 3.832, -2.71], [-5.11, 3.832, -2.71], [-5.11, 6.387, -2.71], [-2.555, 1.278, -2.71], [-2.555, 3.832, -2.71], [-2.555, 6.387, -2.71], [-3.832, 6.387, -1.807], [-6.387, 3.832, -1.807], [-1.278, 6.387, -1.807], [-3.832, 3.832, -1.807], [1.278, 3.832, -1.807], [-1.278, 1.278, -1.807], [-1.278, 3.832, -1.807], [-6.387, 2.555, -0.903], [-6.387, 5.11, -0.903], [-3.832, 2.555, -0.903], [-3.832, 5.11, -0.903], [1.278, 5.11, -0.903], [-1.278, 2.555, -0.903], [-1.278, 5.11, -0.903], [-2.555, 5.11, 0.0], [-5.11, 2.555, 0.0], [0.0, 5.11, 0.0], [-2.555, 2.555, 0.0], [-5.11, 5.11, 0.0], [0.0, 0.0, 0.0], [0.0, 2.555, 0.0], [-2.555, 6.387, 0.903], [-5.11, 3.832, 0.903], [-2.555, 1.278, 0.903], [-2.555, 3.832, 0.903], [-5.11, 6.387, 0.903], [0.0, 1.278, 0.903], [0.0, 3.832, 0.903], [-1.278, 3.832, 1.807], [-1.278, 6.387, 1.807], [1.278, 3.832, 1.807], [-1.278, 1.278, 1.807], [-3.832, 3.832, 1.807], [-3.832, 6.387, 1.807], [-6.387, 3.832, 1.807], [-1.278, 5.11, 2.71], [-3.832, 2.555, 2.71], [1.278, 5.11, 2.71], [-1.278, 2.555, 2.71], [-3.832, 5.11, 2.71], [-6.387, 2.555, 2.71], [-6.387, 5.11, 2.71], [0.001, 2.562, 3.609], [-0.0, 5.104, 3.61], [-5.109, 5.11, 3.611], [-0.0, 0.001, 3.613], [-2.556, 2.549, 3.605], [-2.555, 5.106, 3.611], [-5.111, 2.553, 3.611], [-5.106, 3.833, 4.509], [0.002, 1.284, 4.506], [-2.555, 6.386, 4.518], [-2.56, 3.822, 4.509], [-5.109, 6.386, 4.519], [-2.552, 1.275, 4.51], [0.006, 3.83, 4.523], [-1.28, 3.828, 5.407], [-3.83, 1.282, 5.408], [-6.385, 3.834, 5.413], [-1.273, 1.271, 5.412], [-3.834, 6.392, 5.423], [-3.835, 3.833, 5.417], [1.282, 3.825, 5.429], [-1.274, 5.107, 6.298], [1.283, 5.109, 6.322], [-6.378, 2.574, 6.319], [-3.836, 5.107, 6.326], [-1.272, 2.544, 6.313], [-3.828, 2.563, 6.317], [-6.393, 5.092, 6.331], [0.006, 5.106, 7.19], [-2.553, 5.102, 7.191], [-2.55, 2.555, 7.222], [-5.104, 2.591, 7.229], [-7.647, 2.558, 7.238], [-5.125, 5.113, 7.251], [-0.004, 2.517, 7.251], [-2.57, 6.424, 8.082], [-2.635, 1.273, 8.083], [-2.468, 3.824, 8.097], [0.049, 3.798, 8.112], [-5.085, 6.397, 8.132], [-5.104, 3.86, 8.153], [-0.028, 1.238, 8.148], [-1.316, 6.332, 8.862], [-1.221, 3.869, 8.876], [1.322, 3.972, 9.008], [-3.8, 6.338, 9.009], [-3.812, 4.163, 9.704], [-1.379, 0.953, 9.716], [-6.406, 3.77, 9.73], [-1.356, 5.088, 10.436], [1.763, 3.571, 11.05], [-3.324, 6.647, 11.121], [-3.18, 2.224, 11.296], [-0.668, 2.832, 11.417], [-5.1, 3.845, 12.106], [0.054, 0.549, 12.376], [-2.564, 4.409, 12.56], [0.091, 5.056, 12.52], [-1.804, 2.164, 13.717], [-4.385, 1.6, 13.617], [0.766, 2.78, 13.657], [-4.359, 5.95, 13.633], [-3.633, 3.744, 14.924], [-6.194, 3.094, 14.833], [-1.088, 4.413, 14.842], [1.484, 5.018, 14.847], [-5.484, 5.333, 16.001], [-0.37, 2.135, 16.015], [-2.926, 5.977, 16.033], [-2.927, 1.497, 16.048], [0.352, 4.362, 17.206], [-2.22, 3.73, 17.236], [-4.744, 7.53, 17.256], [-4.771, 3.107, 17.233], [-1.523, 5.966, 18.372], [-4.041, 5.28, 18.515], [-1.522, 1.468, 18.408], [1.064, 2.13, 18.361]]}}, {"contact_face": "(100)", "contact_strains_percent": [5.1, 5.1], "area_angstrom2": 32.6, "formula": "B51Ir28N50", "electron_barrier_eV": 3.49, "hole_barrier_eV": 2.29, "interface_energy_J_per_m2": 4.95, "rough_electron_barriers_at_the_semiconductors_upper_and_lower_faces_from_the_field_in_its_middle_eV": [3.4, 3.58], "k_mesh": [6, 6, 1], "largest_force_eV_per_angstrom": 0.425, "relaxation_settled": false, "thickest_mixed_layer_angstrom": 0.0, "contact_atoms": 28, "contact_atoms_over_3.6_angstrom_from_the_semiconductors": 16, "structure_from_the_learned_potential": {"lattice_angstrom": [[2.555, 5.11, 0.0], [-5.11, 2.555, 0.0], [0.185, -1.256, 31.912]], "species": ["Ir", "Ir", "Ir", "Ir", "Ir", "Ir", "Ir", "Ir", "B", "B", "B", "N", "N", "N", "N", "N", "B", "B", "B", "B", "B", "N", "N", "N", "N", "N", "B", "B", "B", "B", "B", "N", "N", "N", "N", "N", "B", "B", "B", "B", "B", "N", "N", "N", "N", "N", "B", "B", "B", "B", "B", "N", "N", "N", "N", "N", "B", "B", "B", "B", "B", "N", "N", "N", "N", "N", "B", "B", "B", "B", "B", "N", "N", "N", "N", "N", "B", "B", "B", "B", "B", "N", "N", "N", "N", "N", "B", "B", "B", "B", "B", "N", "N", "N", "N", "N", "B", "B", "B", "B", "B", "N", "N", "N", "N", "N", "B", "B", "B", "Ir", "Ir", "Ir", "Ir", "Ir", "Ir", "Ir", "Ir", "Ir", "Ir", "Ir", "Ir", "Ir", "Ir", "Ir", "Ir", "Ir", "Ir", "Ir", "Ir"], "cartesian_positions_angstrom": [[0.46, 4.469, -12.203], [-3.406, 3.324, -12.157], [-2.149, 5.686, -12.158], [-0.714, 2.096, -12.162], [-0.146, 6.433, -10.589], [2.392, 5.19, -10.381], [1.133, 2.725, -10.289], [-1.59, 3.841, -9.823], [-1.384, 1.227, -8.898], [-1.236, 6.445, -8.885], [-3.616, 3.76, -8.864], [-1.291, 2.516, -8.164], [-1.318, 5.179, -8.15], [-3.843, 5.014, -8.129], [1.299, 5.172, -8.059], [-3.824, 2.542, -8.03], [-0.003, 2.569, -7.278], [0.002, 5.062, -7.265], [-2.569, 5.13, -7.25], [2.525, 5.119, -7.175], [-2.519, 2.548, -7.174], [0.003, 3.822, -6.335], [-2.542, 3.839, -6.317], [-2.559, 6.381, -6.309], [0.006, 6.374, -6.307], [0.002, 1.295, -6.301], [-1.268, 3.834, -5.42], [1.28, 3.831, -5.416], [-1.273, 6.384, -5.408], [-3.829, 3.842, -5.414], [-1.272, 1.275, -5.404], [-3.829, 2.559, -4.515], [-1.27, 5.107, -4.513], [1.284, 5.107, -4.509], [-1.274, 2.556, -4.512], [1.281, 2.558, -4.512], [0.006, 5.11, -3.612], [-2.551, 2.557, -3.613], [-2.548, 5.111, -3.612], [0.007, -0.002, -3.611], [0.003, 2.555, -3.611], [0.0, 6.387, -2.71], [-2.555, 3.832, -2.71], [-2.555, 6.387, -2.71], [0.0, 1.278, -2.71], [0.0, 3.832, -2.71], [1.278, 3.832, -1.807], [-1.278, 1.278, -1.807], [-1.278, 3.832, -1.807], [-1.278, 6.387, -1.807], [-3.832, 3.832, -1.807], [1.278, 5.11, -0.903], [-1.278, 2.555, -0.903], [-1.278, 5.11, -0.903], [-3.832, 2.555, -0.903], [-3.832, 5.11, -0.903], [-2.555, 5.11, 0.0], [0.0, 0.0, 0.0], [0.0, 2.555, 0.0], [0.0, 5.11, 0.0], [-2.555, 2.555, 0.0], [-2.555, 6.387, 0.903], [0.0, 1.278, 0.903], [0.0, 3.832, 0.903], [0.0, 6.387, 0.903], [-2.555, 3.832, 0.903], [-1.278, 3.832, 1.807], [-1.278, 6.387, 1.807], [-3.832, 3.832, 1.807], [1.278, 3.832, 1.807], [-1.278, 1.278, 1.807], [-1.278, 5.11, 2.71], [-3.832, 2.555, 2.71], [-3.832, 5.11, 2.71], [1.278, 5.11, 2.71], [-1.278, 2.555, 2.71], [0.001, 2.56, 3.612], [0.001, 5.109, 3.608], [-2.554, 2.553, 3.614], [-2.555, 5.115, 3.608], [0.002, 0.004, 3.612], [-2.557, 6.391, 4.507], [-0.004, 6.382, 4.509], [-0.001, 3.837, 4.518], [-2.552, 3.838, 4.513], [0.003, 1.28, 4.516], [-1.276, 1.266, 5.403], [-1.283, 6.384, 5.406], [-1.279, 3.835, 5.415], [1.278, 3.834, 5.411], [-3.826, 3.833, 5.413], [-1.266, 2.547, 6.301], [-3.837, 2.544, 6.305], [1.262, 5.099, 6.314], [-1.296, 5.123, 6.323], [1.271, 2.565, 6.325], [-2.539, 2.527, 7.173], [2.539, 5.085, 7.213], [0.012, 2.552, 7.228], [-0.029, 5.112, 7.226], [-2.573, 5.141, 7.257], [-2.474, 1.278, 8.083], [-2.557, 3.838, 8.105], [0.021, 1.256, 8.098], [-0.089, 3.85, 8.119], [-2.574, 6.415, 8.16], [-1.307, 3.669, 8.902], [-3.827, 3.613, 8.899], [-1.26, 1.148, 8.983], [-1.209, 6.733, 9.682], [1.22, 4.126, 9.787], [-1.275, 2.63, 10.628], [-3.802, 3.982, 10.91], [-0.731, 0.475, 12.18], [-3.224, 1.824, 12.297], [0.586, 3.4, 12.34], [-1.828, 4.635, 12.385], [-2.557, 6.498, 14.194], [0.057, 5.242, 14.213], [-3.844, 3.904, 14.115], [-1.269, 2.605, 14.126], [-1.901, 4.559, 16.006], [0.643, 3.278, 16.018], [-3.183, 2.019, 16.031], [-0.604, 0.763, 16.024], [-1.268, 2.64, 17.909], [-3.798, 3.913, 17.836], [-0.002, 5.23, 17.939], [-2.554, 6.478, 17.902]]}, "structure_relaxed_in_r2scan": {"lattice_angstrom": [[2.555, 5.11, 0.0], [-5.11, 2.555, 0.0], [0.254, -1.217, 31.545]], "species": ["Ir", "Ir", "Ir", "Ir", "Ir", "Ir", "Ir", "Ir", "B", "B", "B", "N", "N", "N", "N", "N", "B", "B", "B", "B", "B", "N", "N", "N", "N", "N", "B", "B", "B", "B", "B", "N", "N", "N", "N", "N", "B", "B", "B", "B", "B", "N", "N", "N", "N", "N", "B", "B", "B", "B", "B", "N", "N", "N", "N", "N", "B", "B", "B", "B", "B", "N", "N", "N", "N", "N", "B", "B", "B", "B", "B", "N", "N", "N", "N", "N", "B", "B", "B", "B", "B", "N", "N", "N", "N", "N", "B", "B", "B", "B", "B", "N", "N", "N", "N", "N", "B", "B", "B", "B", "B", "N", "N", "N", "N", "N", "B", "B", "B", "Ir", "Ir", "Ir", "Ir", "Ir", "Ir", "Ir", "Ir", "Ir", "Ir", "Ir", "Ir", "Ir", "Ir", "Ir", "Ir", "Ir", "Ir", "Ir", "Ir"], "cartesian_positions_angstrom": [[0.262, 4.405, -12.197], [-3.579, 3.324, -12.032], [-2.148, 5.514, -12.022], [-0.719, 1.995, -12.14], [-0.174, 6.451, -10.609], [2.21, 5.092, -10.242], [1.033, 2.709, -10.26], [-1.586, 3.815, -9.815], [-1.392, 1.283, -8.894], [-1.252, 6.442, -8.895], [-3.622, 3.768, -8.867], [-1.292, 2.526, -8.135], [-1.318, 5.171, -8.163], [-3.837, 5.013, -8.112], [1.316, 5.168, -8.122], [-3.812, 2.543, -8.027], [-0.0, 2.551, -7.265], [-0.0, 5.061, -7.279], [-2.562, 5.125, -7.246], [2.537, 5.128, -7.183], [-2.523, 2.555, -7.166], [-0.001, 3.816, -6.351], [-2.543, 3.839, -6.303], [-2.568, 6.388, -6.321], [0.0, 6.374, -6.318], [-0.01, 1.286, -6.296], [-1.269, 3.839, -5.421], [1.272, 3.833, -5.425], [-1.283, 6.379, -5.418], [-3.835, 3.836, -5.413], [-1.283, 1.267, -5.409], [-3.828, 2.552, -4.515], [-1.278, 5.109, -4.508], [1.276, 5.104, -4.508], [-1.277, 2.555, -4.518], [1.273, 2.556, -4.517], [0.001, 5.11, -3.61], [-2.551, 2.556, -3.614], [-2.561, 5.111, -3.612], [0.003, -0.003, -3.613], [-0.002, 2.556, -3.613], [0.0, 6.387, -2.71], [-2.555, 3.832, -2.71], [-2.555, 6.387, -2.71], [0.0, 1.278, -2.71], [0.0, 3.832, -2.71], [1.278, 3.832, -1.807], [-1.278, 1.278, -1.807], [-1.278, 3.832, -1.807], [-1.278, 6.387, -1.807], [-3.832, 3.832, -1.807], [1.278, 5.11, -0.903], [-1.278, 2.555, -0.903], [-1.278, 5.11, -0.903], [-3.832, 2.555, -0.903], [-3.832, 5.11, -0.903], [-2.555, 5.11, 0.0], [0.0, 0.0, 0.0], [0.0, 2.555, 0.0], [0.0, 5.11, 0.0], [-2.555, 2.555, 0.0], [-2.555, 6.387, 0.903], [0.0, 1.278, 0.903], [0.0, 3.832, 0.903], [0.0, 6.387, 0.903], [-2.555, 3.832, 0.903], [-1.278, 3.832, 1.807], [-1.278, 6.387, 1.807], [-3.832, 3.832, 1.807], [1.278, 3.832, 1.807], [-1.278, 1.278, 1.807], [-1.278, 5.11, 2.71], [-3.832, 2.555, 2.71], [-3.832, 5.11, 2.71], [1.278, 5.11, 2.71], [-1.278, 2.555, 2.71], [-0.0, 2.555, 3.611], [0.001, 5.113, 3.607], [-2.556, 2.554, 3.611], [-2.556, 5.114, 3.608], [0.001, 0.002, 3.609], [-2.562, 6.39, 4.511], [-0.0, 6.386, 4.513], [-0.009, 3.837, 4.51], [-2.56, 3.837, 4.513], [0.002, 1.277, 4.516], [-1.275, 1.268, 5.412], [-1.284, 6.385, 5.408], [-1.284, 3.838, 5.414], [1.268, 3.834, 5.415], [-3.831, 3.831, 5.422], [-1.267, 2.554, 6.3], [-3.828, 2.543, 6.31], [1.269, 5.099, 6.316], [-1.288, 5.122, 6.32], [1.285, 2.566, 6.33], [-2.535, 2.53, 7.187], [2.55, 5.1, 7.217], [0.017, 2.55, 7.224], [-0.028, 5.106, 7.226], [-2.557, 5.139, 7.259], [-2.474, 1.269, 8.081], [-2.554, 3.836, 8.104], [0.026, 1.267, 8.104], [-0.085, 3.837, 8.123], [-2.564, 6.426, 8.153], [-1.301, 3.656, 8.914], [-3.815, 3.622, 8.919], [-1.262, 1.124, 8.969], [-1.212, 6.703, 9.682], [1.237, 4.13, 9.734], [-1.366, 2.568, 10.638], [-3.757, 4.004, 10.926], [-0.69, 0.343, 11.986], [-3.329, 1.811, 12.294], [0.49, 3.372, 12.272], [-1.812, 4.548, 12.491], [-2.647, 6.481, 14.078], [0.18, 5.234, 14.103], [-3.969, 3.843, 14.002], [-1.278, 2.444, 14.018], [-1.793, 4.479, 15.751], [0.498, 3.233, 15.85], [-3.324, 1.979, 15.855], [-0.532, 0.641, 16.009], [-1.455, 2.51, 17.643], [-3.659, 3.971, 17.616], [-0.041, 5.274, 17.788], [-2.562, 6.294, 17.748]]}}], "notes_on_the_results": {"notes": ["the relaxation of cell 3 stopped before it had settled, so those values aren't a fully relaxed interface's", "the search could add or remove atoms at the chemical potentials given, as if from a reservoir, and the interface energy includes what that gained; had the two crystals been their only source, with pure elements left over, the same cells would give 4.69 J/m², or less if those elements reacted in turn"]}, "run_times": ["structure search with the learned potential PET-MAD, 5 runs (108 to 170 atoms): 663 to 1,034 s each on 16 vCPUs (AMD EPYC, Intel Xeon).", "r²SCAN relaxation in our DFT code, 3 runs (129 to 170 atoms): 217 to 263 s each on 16 vCPUs (Intel Xeon).", "r²SCAN single point in our DFT code (147 atoms): 752 s on 16 vCPUs (Intel Xeon).", "r²SCAN single point in our DFT code, 2 runs (129 to 170 atoms): 122 to 565 s each on 16 vCPUs (AMD EPYC, Intel Xeon)."]}